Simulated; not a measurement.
{"formula": "C13H9ClN2O2", "space_group": "P2_1", "property": "refractive index and optical absorption", "method": {"name": "r²SCAN+rVV10 by independent particles, moved to HSE06's gap, without excitons, local fields, phonons or spin–orbit coupling", "program": "dft", "known_error": "In our tests on three crystals of molecules or rare-gas atoms the refractive index was 6 to 9% too high, partly because their relaxed cells are denser than the measured ones."}, "notes": ["Local fields, which are strong in a molecule or a molecular ion, would lower the index most along its bonds, and can halve the birefringence, though they hardly changed a carbonate's.", "The onsets rest on HSE06's gap, which is too narrow in such crystals, and leave out excitons, which lower a real edge and so take back much of that error, or reverse it. In our two tests, that gap lay 0.3 and 0.4 eV above the measured edge of absorption.", "Coordinates of k are in the reciprocal axes of the conventional cell.", "The remaining notes are on the crystal's structure and ground state.", "In a crystal of molecules, the gap in r²SCAN+rVV10 was typically 35 to 45% narrower than by G₀W₀ in our tests."], "structure": {"cell": {"a": 3.698, "b": 5.716, "c": 25.142, "beta": 93.63}, "sites": [["C", "2a", 0.0412, 0, 0.1242], ["C", "2a", 0.0957, 0.9296, 0.1773], ["C", "2a", 0.1421, 0.856, 0.0833], ["C", "2a", 0.0841, 0.6077, 0.6464], ["C", "2a", 0.0977, 0.6775, 0.6994], ["C", "2a", 0.2522, 0.7115, 0.1891], ["C", "2a", 0.2224, 0.6712, 0.553], ["C", "2a", 0.2202, 0.7524, 0.6074], ["C", "2a", 0.2981, 0.6407, 0.0961], ["C", "2a", 0.2386, 0.9, 0.7131], ["C", "2a", 0.3548, 0.5664, 0.1488], ["C", "2a", 0.366, 0.9741, 0.6222], ["C", "2a", 0.3702, 0.0459, 0.6755], ["H", "2a", -0.0284, 0.4382, 0.635], ["H", "2a", 0.0833, 0.6681, 0.8849], ["H", "2a", 0.0986, 0.9096, 0.0421], ["H", "2a", 0.1016, 0.4977, 0.5445], ["H", "2a", 0.2885, 0.6585, 0.2303], ["H", "2a", 0.2396, 0.9529, 0.7544], ["H", "2a", 0.4778, 0.3979, 0.158], ["H", "2a", 0.5163, 0.5469, 0.4485], ["H", "2a", 0.5172, 0.7159, 0.3137], ["O", "2a", 0.3546, 0.7841, 0.5171], ["O", "2a", 0.4996, 0.62, 0.4128], ["N", "2a", -0.0281, 0.5198, 0.7367], ["N", "2a", 0.0204, 0.5868, 0.7845], ["Cl", "2a", 0.425, 0.4586, 0.0453]], "relaxed_in": "r²SCAN+rVV10", "starting_structure": "a measured one from the Crystallography Open Database"}, "values": {"refractive_index_at_long_wavelengths": 2.02, "electronic_permittivity": 4.07, "refractive_index_at_589_nm": 2.21, "refractive_index_at_589_nm_by_polarisation": {"at 15° from a": 1.66, "along b": 2.13, "at 11° from c": 2.73}, "birefringence_at_long_wavelengths": 0.774, "birefringence_at_589_nm": 1.064, "abbe_number": 4.9, "onset_of_direct_absorption_at_1_per_μm_eV": 2.96, "onset_above_band_gap_eV": 0.12, "onset_of_direct_absorption_at_10_per_μm_eV": 3.05, "direct_absorption_at_589_nm_per_μm": 0, "efficiency_of_an_ideal_solar_cell_0.5_μm_thick_by_direct_absorption_percent": 4.9}, "ground_state": {"method": "r²SCAN+rVV10", "program": "dft", "energy_above_hull_meV_per_atom": 337, "magnetic_order": "none"}, "notes_on_the_results": {"notes": ["Every transition is moved up by 0.83 eV, which makes the least direct gap 2.92 eV, as in HSE06. The band gap in HSE06 is 2.84 eV, and without phonons nothing is absorbed between the two.", "The transition across r²SCAN+rVV10's least direct gap, at the zone-boundary point k = (0.5, 0, −0.5), is forbidden or nearly so: its Kane energy 2|p|²/m is under 0.01 eV. The first transition at that point whose mean Kane energy is 1 eV or more lies 0.17 eV higher.", "Some polarisation reaches 1 per μm at 2.94 eV, and at 3.10 eV all of them do, a spread of 0.16 eV. The first polarisation lies at 6° from c and the last nearly perpendicular to the bc plane, 87° apart.", "Up to 10 eV, the mean ε₂, smoothed by 0.1 eV, has peaks of 9.6 at 3.3 eV, 2.5 at 4.9 eV, 2.7 at 7.0 eV and 1.4 at 8.5 eV.", "Sunlight (AM1.5G) offers 2.8 mA/cm² above the band gap of 2.84 eV, of which a film 500 nm thick on a mirror, with no reflection at its front, absorbs 2.1 by direct transitions. With only the radiative loss of a perfect absorber with that gap, a film's efficiency would be 4.9%.", "The remaining notes are on the crystal's structure and ground state.", "Its volume ends 7% smaller than in the measured structure from which it began. The calculation leaves out thermal and zero-point expansion."]}, "run_times": {"this_property": ["HSE06 single point with band energies (54 atoms, 24 k-points, bands at 5 k-points): 48 s on 32 vCPUs (Intel Xeon).", "r²SCAN+rVV10 single point with independent-particle optics (54 atoms, 32 k-points, 16-point k-mesh for the optics, 220 bands, k·p interpolation between the k-points): 49 s on 16 vCPUs (Intel Xeon).", "r²SCAN+rVV10 single point with independent-particle optics (54 atoms, 32 k-points, 1 k-point for the optics, 70 empty bands): 48 s on 16 vCPUs (Intel Xeon).", "Together these used 51 vCPU-minutes."]}}